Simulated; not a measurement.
{"series": "Si2H6* → SiH3SiH2* + H* on Ru(10-15)", "what_changes": "the layer that covers the face", "about": "These values are gathered from the members' own records, and the series may have further members that aren't given here. A pair of members is compared in the methods that have both. The methods disagree on it if two put it in opposite orders, each by more than any stated margin, and it's otherwise too close to tell if one is within that margin. Signs are counted likewise. A percentage is null where the mean size is within the margin. Agreement between methods doesn't show that they're right.", "quantities": [{"quantity": "the top above the free molecule, in eV", "methods_and_checks": ["Plane-wave PAW DFT. rev-vdW-DF2 made the structures and vibrations, from starts that learned potentials proposed, and r²SCAN+rVV10, optB88-vdW and RPBE are single points on those structures. optB88-vdW is close kin to rev-vdW-DF2, so their agreement shows little. RPBE has no dispersion, so it binds large fragments too weakly, to the slab and to each other. A star marks what is adsorbed. Energies are electronic, with no zero-point energy unless they say so. PET-MAD ran with D3 dispersion. A covered cell keeps its whole layer, and no barrier to getting through that is counted. Against 15 barriers of small molecules on Ru, Rh, Ir and NiAl, derived from measurements (three are those of functionals that match molecular beams, one of them RPBE), the mean absolute error was 0.41 eV (46% of the mean size) in rev-vdW-DF2, 0.50 (55%) in r²SCAN+rVV10, 0.35 (39%) in optB88-vdW and 0.16 (18%) in RPBE. On average rev-vdW-DF2 put the 7 from the gas 0.56 eV (77%) too low, the 5 splittings on the surface 0.29 eV (31%) too low and the 3 recombinations 0.28 eV (22%) too high. In rev-vdW-DF2, 29 differences between them of over 0.2 eV (0.87 on average) were 58% off, and 86% had the right sign. So rev-vdW-DF2 missed our pass mark (0.2 eV and 25%, with differences under 50% off and 85% right in sign). RPBE met it. Trends between faces are barely tested. No measured case had a halogen, a precursor or a large ligand, or was on Mo or a silicide. That check is of clean faces. Among spectators only two values were checked, water's binding among O on Ru and CO's barrier to burning among O on Rh (with 0.44 of a layer, against the measured 0.5), and the mean absolute error was 0.18 eV (20% of the mean size) in rev-vdW-DF2, 0.33 (37%) in r²SCAN+rVV10, 0.18 (21%) in optB88-vdW and 0.27 (30%) in RPBE. These are too few for a pass."], "members": [{"member": "acac*, 3 in the cell, or 1.8 a nm² (acac is acetylacetonate, C5H7O2)", "note": "On the lowest proposed path DFT couldn't converge this step's saddle, so the barrier is only an estimate, which may be too high or too low. Its own record lists doubts.", "r²SCAN+rVV10": -4.85, "optB88-vdW": -3.87, "RPBE": -2.73}, {"member": "Me-amd*, 4 in the cell, or 2.4 a nm² (Me-amd is N,N'-dimethylacetamidinate, C4H9N2)", "note": "Its own record lists doubts.", "rev-vdW-DF2": -3.96, "r²SCAN+rVV10": -4.63, "optB88-vdW": -3.45, "RPBE": -1.47}, {"member": "Si*, 8 in the cell, or 5.9 a nm²", "note": "Its own record lists doubts.", "rev-vdW-DF2": -3.36, "r²SCAN+rVV10": -3.8, "optB88-vdW": -3.08, "RPBE": -2.14}, {"member": "O*, 12 in the cell, or 8.9 a nm²", "note": "Its own record lists doubts.", "rev-vdW-DF2": -1.09, "r²SCAN+rVV10": -1.29, "optB88-vdW": -1.06, "RPBE": -0.09}]}]}